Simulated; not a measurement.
{"formula": "LiBiO2", "space_group": "P4/nmm", "property": "refractive index and optical absorption", "method": {"name": "r²SCAN+rVV10 by independent particles, moved to HSE06's gap, without excitons, local fields, phonons or spin–orbit coupling", "program": "dft", "known_error": "In our tests on 54 crystals with direct gaps over 1.2 eV, it missed the refractive index measured below the gap by 3% on average, while Abbe numbers were about a quarter too high, and absorption near the edge was often only half the measured."}, "notes": ["Local fields would lower the index and the absorption most for light polarised perpendicular to its layers. In our tests on four layered semiconductors, that index less the one within the layers was 0.2 to 0.6 too high, so a large birefringence may be half the real one, and a small one many times too small or of the wrong sign.", "The onsets share the error of HSE06's gap. In our tests on 56 compounds of Tl, Pb or Bi, HSE06 without spin–orbit coupling missed the measured gap by 0.5 eV on average, and was usually too wide.", "Coordinates of k are in the reciprocal axes of the conventional cell.", "The remaining notes are on the crystal's structure and ground state.", "A real form can lie above another if it is made at high pressure or temperature. DFT can also misrank two forms, as r²SCAN puts rutile above anatase, and hcp Co above bcc.", "The gap in r²SCAN+rVV10 is typically 20 to 30% too narrow, by our tests.", "With spin–orbit coupling a gap in r²SCAN+rVV10 is usually too narrow, so it needn't be nearer the real one than the gap without."], "caution": "Some of these results are doubtful; see the notes after them.", "values": {"refractive_index_at_long_wavelengths": 2.58, "electronic_permittivity": 6.68, "refractive_index_at_589_nm": 2.64, "refractive_index_at_589_nm_by_polarisation": {"across c": 2.83, "along c": 2.27}, "birefringence_at_long_wavelengths": 0.573, "birefringence_at_589_nm": 0.558, "abbe_number": null, "onset_of_direct_absorption_at_1_per_μm_eV": 1.68, "onset_above_band_gap_eV": 0.01, "onset_of_direct_absorption_at_10_per_μm_eV": 1.78, "direct_absorption_at_589_nm_per_μm": 14, "efficiency_of_an_ideal_solar_cell_0.5_μm_thick_by_direct_absorption_percent": 29.1}, "structure": {"origin_choice": 2, "cell": {"a": 3.431, "c": 9.322}, "sites": [["Li", "2a", 0.75, 0.25, 0], ["Bi", "2c", 0.25, 0.25, 0.3125], ["O", "2c", 0.25, 0.25, 0.0955], ["O", "2c", 0.25, 0.25, 0.6861]], "relaxed_in": "r²SCAN+rVV10", "starting_structure": "a calculated one from the Materials Project"}, "ground_state": {"method": "r²SCAN+rVV10", "program": "dft", "energy_above_hull_meV_per_atom": 61, "magnetic_order": "none"}, "notes_on_the_results": {"notes": ["Every transition is moved up by 0.39 eV, which makes the least direct gap 1.68 eV, as in HSE06. That is also its band gap, to within 0.02 eV.", "The transition across r²SCAN+rVV10's least direct gap, at a point near k = (0.48, 0, 0), is allowed: its Kane energy 2|p|²/m is 2.54 eV, as a mean over polarisations (3.8 across c and 0.00 along c).", "The polarisations' onsets lie close together: their spread, from where one reaches 1 per μm to where all do, is 0.07 eV.", "Up to 9 eV, the mean ε₂, smoothed by 0.1 eV, has peaks of 4.0 at 1.9 eV, 7.5 at 4.4 eV, 6.2 at 6.7 eV and 5.9 at 8.0 eV.", "Light of 589 nm lies above the direct gap, so the index there is the real part of a complex one, which we haven't tested and which can change fast with the wavelength. The mean index doesn't rise from 656 nm to 486, where it is 2.91 and 2.56, so it has no Abbe number.", "Sunlight (AM1.5G) offers 23.3 mA/cm² above the band gap of 1.67 eV, of which a film 500 nm thick on a mirror, with no reflection at its front, absorbs 23.0. With only the radiative loss of a perfect absorber with that gap, a film's efficiency would be 29.1%.", "Spin–orbit coupling, which is left out, narrows the least direct gap by 0.28 eV, and may move the onsets by as much.", "The remaining notes are on the crystal's structure and ground state.", "The crystal lies 61 meV per atom above another structure of this formula, one from the Materials Project in space group C2/c."]}, "run_times": {"this_property": ["HSE06 single point with band energies (8 atoms, 128 k-points, bands at 3 k-points): 15 s on 16 vCPUs (AMD EPYC).", "r²SCAN+rVV10 single point with independent-particle optics (8 atoms, 144 k-points, 55 bands, k·p interpolation between the k-points): 39 s on 4 vCPUs (AMD EPYC).", "r²SCAN+rVV10 single point with independent-particle optics (8 atoms, 144 k-points, 1 k-point for the optics, 11 empty bands): 12 s on 4 vCPUs (AMD EPYC).", "Together these used 7.4 vCPU-minutes."]}}